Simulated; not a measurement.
{"formula": "BaPo(BO3)2", "space_group": "R-3", "property": "relaxed structure and formation energy", "method": {"name": "r²SCAN", "program": "our DFT code", "known_error": "On oxides and halides in our tests, it missed measured formation enthalpies by 0.07 eV per atom and volumes by 1% on average."}, "notes": ["A learned potential took the relaxation's first steps, and DFT finished it. No distortion of lower symmetry was looked for, except any that an order of spins or orbitals brings, so the crystal may be unstable against one.", "The values with spin–orbit coupling rest on a further run, with no atom moved. All the others leave it out. In our tests on six compounds, our DFT code and VASP differed by 0.01 eV per atom on average in the coupling's effect on the formation energy.", "The hull is built from a list of measured and predicted phases of these elements, in the same method. Most of those were relaxed by a learned potential and then loosely by DFT, which in a few left the potential's cell as it was.", "Without spin–orbit coupling, which lowers free atoms of Tl, Pb, Bi and Po, the cohesive energy is too high.", "The density takes Po's mass number as 209.", "Our list of phases has no other structure of this formula, so none was compared.", "Nearly all the compounds of Po from which the hull is built are copies of like elements' compounds, so a missing competing phase is likelier than usual.", "Polonium has no stable isotope, so this crystal is radioactive.", "Without spin–orbit coupling, the gap in r²SCAN of a compound of Pb, Bi or Po can be far wider than the real one, as it is in PbTe and Bi₂Te₃.", "With spin–orbit coupling a gap in r²SCAN is usually too narrow, so it needn't be nearer the real one than the gap without."], "values": {"formation_energy_eV_per_atom": -2.338, "energy_above_hull_meV_per_atom": 20, "cohesive_energy_eV_per_atom": 5.7, "band_gap_eV": 3.94, "gap_is_direct": true, "least_direct_gap_eV": 3.94, "density_g_per_cm3": 5.38, "volume_Å3_per_atom": 14.32, "magnetic_order": "none", "formation_energy_with_spin_orbit_eV_per_atom": -2.263, "band_gap_with_spin_orbit_eV": 3.1, "least_direct_gap_with_spin_orbit_eV": 3.1, "dimensions_of_bonding": 3, "is_polar": false, "nearest_neighbours_Å": {"B–O": 1.38, "Po–O": 2.24, "Ba–O": 2.72}, "neighbours": {"Ba": "6 O at 2.72 Å [BaO₆ octahedron, angles 85 to 95°; 6 more O at 3.55 Å]", "B": "3 O at 1.38 Å", "Po": "6 O at 2.24 Å [PoO₆ octahedron]", "O": "1 B at 1.38 Å, 1 Po at 2.24 Å (B–O–Po 128°) and 1 Ba at 2.72 Å"}, "lowest_mixture_of_other_formulas": [{"formula": "BaB2O4", "space_group": "P2_1/c", "share_of_atoms": 0.7, "formation_energy_eV_per_atom": -2.903, "structure_is_from": "our own calculations"}, {"formula": "PoO2", "space_group": "Pbca", "share_of_atoms": 0.3, "formation_energy_eV_per_atom": -1.09, "structure_is_by_analogy": true}], "energy_above_that_mixture_meV_per_atom": 20}, "structure": {"cell": {"a": 5.2, "c": 18.345}, "sites": [["Ba", "3a", 0, 0, 0], ["B", "6c", 0, 0, 0.2374], ["Po", "3b", 0, 0, 0.5], ["O", "18f", 0.0468, 0.2852, 0.24]], "relaxed_in": "r²SCAN", "before_relaxation": {"source": "a guess, made by putting other elements into another crystal's structure, with its cell estimated from like compounds, by learned potentials and a fit to DFT's volumes", "space_group": "R-3", "cell": {"a": 5.215, "c": 18.499}, "sites": [["Ba", "3a", 0, 0, 0], ["B", "6c", 0, 0, 0.2371], ["Po", "3b", 0, 0, 0.5], ["O", "18f", 0.0449, 0.2836, 0.2403]]}}, "notes_on_the_results": {"notes": ["Through its 6 O, Ba shares corners with 6 B and 6 Po. Through its 3 O, B shares corners with 3 Ba and 3 Po. Through its 6 O, Po shares corners with 6 Ba and 6 B.", "The formation energy is relative to bcc Ba, α-rhombohedral B, simple cubic Po and O₂ molecules.", "The BaB₂O₄ in the mixture lies 8 meV per atom below a measured form, which is in space group R3c (COD 2015570).", "The PoO₂ in the mixture lies 73 meV per atom below a measured form, which is in space group Fm-3m (COD 1534201).", "The relaxed crystal is itself among the listed phases, one built by analogy with a form of BaPbB₂O₆.", "No moments survive from a start with parallel spins.", "The band gap is direct, at the zone-boundary point k = (0.5, 0, 0.5). The valence bands are as high at a point near k = (0.4, −0.05, 0.36), to within 0.01 eV. Here k is in the reciprocal axes of the conventional cell."]}, "run_times": {"relaxation_and_ground_state": ["The learned potential PET-MAD, first guess at the structure, which DFT may not use (10 atoms): 9 s on 4 vCPUs (AMD EPYC).", "Our DFT code, r²SCAN single point, 3 runs (10 atoms): from 6 s (50 k-points) to 20 s (81 k-points, spin-polarised) on 4 vCPUs (Intel Xeon), summing to 37 s.", "Our DFT code, r²SCAN relaxation (10 atoms, 81 k-points, 10 steps): 39 s on 4 vCPUs (Intel Xeon).", "Our DFT code, r²SCAN single point with band energies, 3 runs (10 atoms, 81 k-points): from 11 s (bands at 19 k-points) to 18 s (bands at 90 k-points) on 4 vCPUs (Intel Xeon), summing to 45 s.", "Our DFT code, r²SCAN+SOC single point with band energies (10 atoms, 50 k-points, bands at 10 k-points): 27 s on 4 vCPUs (Intel Xeon).", "Our DFT code, r²SCAN+SOC single point with band energies (10 atoms, 50 k-points, with a search for the band edges over many further k-points): 63 s on 16 vCPUs (Intel Xeon).", "Together these used 27 vCPU-minutes."]}}